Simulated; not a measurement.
{"formula": "ZrTi2Ni2Pd2As4", "space_group": "Pm", "property": "plasma frequency and Fermi velocity", "method": {"name": "r²SCAN", "program": "The DFT code and BoltzTraP2 26.3.1", "known_error": "In our tests on 28 metals, its plasma frequencies missed the measured ones by 13% in the median and were mostly too high, most of all in the magnets Fe and FeSn, at 1.7 and 2.6 times the measured."}, "notes": ["BoltzTraP2 interpolated the bands from 846 irreducible k-points. The sums over the Fermi surface are at 300 K, without spin–orbit coupling. The plasma frequency is Drude's, unscreened. All electrons are taken to have one mean free path λ, which isn't calculated. Correlations that make electrons heavier are left out."], "caution": "Some of these results are doubtful; see the notes after them.", "values": {"plasma_frequency_eV": 1.03, "rms_fermi_velocity_1e5_m_per_s": 2.07, "resistivity_times_mean_free_path_1e-16_ohm_m2": 105, "lowest_plasma_frequency_eV": 0.88, "highest_plasma_frequency_eV": 1.17, "resistivity_times_mean_free_path_along_best_axis_1e-16_ohm_m2": 84.4, "resistivity_times_mean_free_path_along_worst_axis_1e-16_ohm_m2": 144}, "structure": {"cell": {"a": 6.293, "b": 3.77, "c": 7.437, "beta": 91.33}, "sites": [["Zr", "1a", 0, 0, 0], ["Ti", "1b", 0.0718, 0.5, 0.3682], ["Ti", "1b", 0.5661, 0.5, 0.4972], ["Ni", "1a", 0.3966, 0, 0.2421], ["Ni", "1b", 0.6783, 0.5, 0.129], ["Pd", "1a", 0.8833, 0, 0.6239], ["Pd", "1b", 0.1764, 0.5, 0.7487], ["As", "1a", 0.2962, 0, 0.5452], ["As", "1a", 0.7724, 0, 0.3036], ["As", "1b", 0.3042, 0.5, 0.0748], ["As", "1b", 0.7348, 0.5, 0.8153]], "relaxed_in": "r²SCAN", "starting_structure": "a calculated one from the Open Quantum Materials Database"}, "ground_state": {"method": "r²SCAN", "program": "dft", "energy_above_hull_meV_per_atom": 20, "magnetic_order": "none"}, "notes_on_the_results": {"notes": ["The plasma frequency is 1.17 eV at 13° from [101], 1.04 along b and 0.88 at 3° from [10−1], with a root mean square of 1.03. On their own k-mesh, these sums have 0.15 states per eV and atom at the Fermi level.", "The resistivity times λ is 84.4 × 10⁻¹⁶ Ω m² at 13° from [101], 103 along b and 144 at 4° from [10−1], with a harmonic mean of 105.", "In this method it has few carriers, whose number rests on a slight overlap of the bands, so these figures are only rough."]}, "run_times": {"this_property": ["r²SCAN single point with band energies, 5 runs (11 atoms, 240 k-points): from 22 s (bands at 124 k-points) to 46 s (bands at 846 k-points) on 16 vCPUs (AMD EPYC), summing to 2.7 min.", "BoltzTraP2, band interpolation and Boltzmann transport, 3 runs (11 atoms): from 3 s (4 bands, 124 irreducible k-points) to 6 s (5 bands, 846 irreducible k-points) on 4 vCPUs (AMD EPYC), summing to 12 s.", "Together these used 44 vCPU-minutes."]}}